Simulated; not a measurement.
{"formula": "Rb2KHoF6", "space_group": "Fm-3m", "property": "infrared spectrum", "method": {"name": "r²SCAN, from the harmonic vibrations at Γ and the Born charges", "program": "our DFT code", "known_error": "In our tests of r²SCAN on 200 measured infrared and Raman lines of 41 crystals, half of the frequencies were within 1.6% and nine in ten within 7%, soft ones worst, but no intensity was compared with a measurement; none of those tests used our PAW files with 4f in the core."}, "notes": ["By symmetry, the optical modes are A1g + Eg + 2T2g, seen in Raman spectra alone; 4T1u, seen in infrared spectra alone; and T1g + T2u, seen in neither.", "Only a few kinds of bond are examined in naming a mode's motion, so it may also stretch others.", "The lines are at their harmonic, transverse frequencies, and a negative one is imaginary. Stability away from Γ wasn't calculated. Intensities are areas, averaged over directions and for a mole of the formula as it's written. A relative one has the largest as 100, and is null where symmetry forbids the line. Only the main shares of the kinetic energy are given.", "The remaining notes are on the crystal's structure and ground state.", "Ho is calculated as trivalent, with its 4f electrons held in the core, so their moment and levels are left out. Its PAW file is pslibrary's, regenerated with an added f projector that was set by agreement with VASP.", "The gap in r²SCAN is usually too narrow, but the 4f levels that are left out, above all Pr's and Tb's, can really lie inside a wide gap, and make the real one narrower still."], "caution": "Some of these results are doubtful; see the notes after them.", "values": {"infrared_active_lines": 4, "strongest_line_cm-1": null, "as_calculated_for_the_unstable_structure": {"strongest_line_cm-1": 418, "its_intensity_km_per_mol": 1067, "total_intensity_km_per_mol": 1784, "highest_polar_longitudinal_frequency_cm-1": 476, "lines": [{"frequency_cm-1": -90, "symmetry": "T1g", "relative_intensity": null, "raman_active": false, "kinetic_energy": "F 100%", "motion": "turns HoF₆ groups"}, {"frequency_cm-1": -28, "symmetry": "T1u", "relative_intensity": 36, "raman_active": false, "kinetic_energy": "Rb 57%, F 34%"}, {"frequency_cm-1": 17, "symmetry": "T2g", "relative_intensity": null, "raman_active": true, "kinetic_energy": "Rb 94%"}, {"frequency_cm-1": 41, "symmetry": "T2u", "relative_intensity": null, "raman_active": false, "kinetic_energy": "F 100%", "motion": "bends HoF₆ groups"}, {"frequency_cm-1": 134, "symmetry": "T1u", "relative_intensity": 31, "raman_active": false, "kinetic_energy": "F 54%, Ho 23%, K 16%", "motion": "bends HoF₆ groups"}, {"frequency_cm-1": 183, "symmetry": "T2g", "relative_intensity": null, "raman_active": true, "kinetic_energy": "F 94%", "motion": "bends HoF₆ groups"}, {"frequency_cm-1": 198, "symmetry": "T1u", "relative_intensity": 0, "raman_active": false, "kinetic_energy": "K 73%, Ho 25%"}, {"frequency_cm-1": 418, "symmetry": "T1u", "relative_intensity": 100, "raman_active": false, "kinetic_energy": "F 87%", "motion": "stretches Ho–F antisymmetrically"}, {"frequency_cm-1": 430, "symmetry": "Eg", "relative_intensity": null, "raman_active": true, "kinetic_energy": "F 100%", "motion": "stretches Ho–F antisymmetrically"}, {"frequency_cm-1": 518, "symmetry": "A1g", "relative_intensity": null, "raman_active": true, "kinetic_energy": "F 100%", "motion": "stretches Ho–F symmetrically"}]}}, "structure": {"cell": {"a": 9.293}, "sites": [["Rb", "8c", 0.25, 0.25, 0.25], ["K", "4a", 0, 0, 0], ["Ho", "4b", 0.5, 0.5, 0.5], ["F", "24e", 0.2694, 0, 0]], "relaxed_in": "r²SCAN", "starting_structure": "a calculated one from the Open Quantum Materials Database"}, "ground_state": {"method": "r²SCAN", "program": "our DFT code", "energy_above_hull_meV_per_atom": 29, "magnetic_order_without_4f_moments": "none"}, "notes_on_the_results": {"notes": ["No line or strength counts as a value, since the structure is unstable.", "The Born charges, as means over directions and each element's atoms, are 1.20 for Rb, 1.21 for K, 3.36 for Ho and −1.16 for F. A line's dipole needn't follow from the mean Born charges, since their principal values run from −1.70 to −0.89 for F.", "An imaginary frequency means that in r²SCAN the crystal would distort along that vibration. Moving the atoms along the vibration at 90i cm⁻¹ would lower the space group to I4/m, R-3 or C2/m, or further, depending on how its components are combined.", "The remaining notes are on the crystal's structure and ground state.", "The crystal lies 29 meV per atom above another structure of this formula, one built by analogy with a form of Rb₂KYF₆, in space group P2_1/c."]}, "run_times": {"this_property": ["Our DFT code, r²SCAN DFPT Γ-point phonons, permittivity and Born charges with their ground state (10 atoms, 4×4×4 k-mesh): 57 s on 16 vCPUs (Intel Xeon)."]}}